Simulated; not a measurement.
{"formula": "ScAm2NbO7", "space_group": "Imma", "property": "magnetic ground state among collinear orders", "method": {"name": "r²SCAN", "program": "dft", "known_error": "On compounds of Ce, Yb and the actinides in our tests, it told rightly whether a magnet has a net moment or is an antiferromagnet in 29 of 41, and gave moments to 30 of 43 that have no magnetic order."}, "notes": ["The moments are spins alone, and a site's is that within a sphere whose radius is about 0.4 of its atom's shortest bond.", "A label such as Am1 counts that element's sites, in the structure's order.", "The values with spin–orbit coupling rest on a further run, with no atom moved and the spins started along c. All the others leave it out.", "Nearly all the compounds of Am from which the hull is built are copies of like elements' compounds, so a missing competing phase is likelier than usual.", "A partly filled 5f shell has several states in r²SCAN, and a calculation can end in one that is up to 0.1 eV per atom above the lowest, with another gap and another ranking of the magnetic orders. In our tests against measurement, r²SCAN bound trivalent americium too weakly, by about 0.8 eV for each Am atom, and tetravalent by 0.4. So it can make americium divalent where it really isn't.", "The moments on americium are the spins alone, without the orbital moment. In trivalent americium, the usual kind, the orbital moment cancels the spin, so americium may really have no moment.", "r²SCAN puts the filled 5f levels of americium too high and the empty ones too low, so the real gap may be much wider than r²SCAN's, as it was by 1.5 to 2 eV in our tests of three dioxides.", "The ground state's two gaps alone don't show whether spin–orbit coupling has inverted the bands."], "caution": "Some of these results are doubtful; see the notes after them.", "structure": {"cell": {"a": 7.359, "b": 7.514, "c": 10.501}, "sites": [["Sc", "4c", 0.25, 0.25, 0.25], ["Am", "4a", 0, 0, 0], ["Am", "4d", 0.25, 0.25, 0.75], ["Nb", "4b", 0, 0, 0.5], ["O", "4e", 0, 0.25, 0.1523], ["O", "4e", 0, 0.25, 0.5669], ["O", "4e", 0, 0.25, 0.8715], ["O", "16j", 0.1982, 0.0352, 0.3755]], "relaxed_in": "r²SCAN", "starting_structure": "a guess, made by putting other elements into another crystal's structure, with its cell estimated from like compounds, by learned potentials and a fit to DFT's volumes"}, "values": {"magnetic_order": "ferromagnetic", "kind_of_order_is_decided_in_this_method": true, "net_moment_μB_per_formula_unit": 12.0, "magnetisation_T": 0.96, "site_moments_μB": {"Am1": 5.4, "Am2": 5.35, "O1": -0.04, "O3": -0.07}, "with_spin_orbit": {"sizes_of_spin_moments_μB": {"Am": 5.2}, "net_spin_moment_μB_per_formula_unit": 11.7}, "without_it_on_the_same_k_points": {"sizes_of_spin_moments_μB": {"Am": 5.37}, "net_spin_moment_μB_per_formula_unit": 12.0}, "list_of_orders": [{"order": "parallel spins", "energy_meV_per_magnetic_atom": 0}, {"order": "spins opposed in none of the Am2–Am2 pairs at 3.68 Å, 1/4 of the Am1–Am2 pairs at 3.72 Å and half of the Am1–Am1 pairs at 3.76 Å", "energy_meV_per_magnetic_atom": 4.1}, {"order": "spins opposed in none of the Am2–Am2 pairs at 3.68 Å, half of the Am1–Am2 pairs at 3.72 Å and none of the Am1–Am1 pairs at 3.76 Å", "energy_meV_per_magnetic_atom": 7.6}, {"order": "spins opposed in all of the Am2–Am2 pairs at 3.68 Å, half of the Am1–Am2 pairs at 3.72 Å and none of the Am1–Am1 pairs at 3.76 Å", "energy_meV_per_magnetic_atom": 13.7}]}, "ground_state": {"method": "r²SCAN", "program": "dft", "energy_above_hull_meV_per_atom": 3}, "notes_on_the_results": {"notes": ["By their coarse meshes of k-points, the list's energies can be several meV off.", "This is the lowest state found from 12 collinear starts. The list's distances and energies, per Am, are from rougher runs with fewer k-points, on the structure relaxed from parallel spins. With the full k-points, and relaxed only where that promised a gain, the best other state lies 4.1 meV per Am higher. The list leaves out further states, from +7.8 up."]}}